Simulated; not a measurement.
{"step": "CH3CCCCH3* + O* → CH3CCCCH2* + OH*", "face": "Mo(110)", "about": "Part of a network of reactions for the thermal atomic layer deposition of Mo on itself. The slab was cut from the crystal at rev-vdW-DF2's lattice (a = 3.149 Å), and is 6.7 Å thick, with its lowest 50% of atoms held. In rev-vdW-DF2's tests of this slab with Cl, CO and an adatom, a finer k-mesh than the energies' moved an energy of adsorption by up to 0.03 eV (1.5%), a wider cell (where the site was the same) by 0.02 eV (0.8%), and more held layers by 0.02 eV (0.9%), where the percentages are of those energies' mean size. ", "method": "Plane-wave PAW DFT in our DFT code. rev-vdW-DF2 made the structures and vibrations, from starts that learned potentials proposed, and r²SCAN+rVV10, optB88-vdW and RPBE are single points on those structures. optB88-vdW is close kin to rev-vdW-DF2, so their agreement shows little, and RPBE has no dispersion, so it binds large fragments too weakly. A star marks what is adsorbed. Each fragment is alone in its cell on a clean face, where a film that grows is crowded and rough. Energies are electronic, with no zero-point energy unless they say so. The slab is Mo64, with its lowest 32 atoms held, in a cell of 1.12 nm² by 25 Å, with a dipole correction. Its k-mesh is 2×2 shifted for structures and 3×3 for energies, which are extrapolated from a Gaussian smearing of 0.2 eV. Each energy had a search for lower electronic states. rev-vdW-DF2's also tested for a magnet, and the other methods have spin only where it found one. Wavenumbers are with the slab held still, so by the reduced mass the stretch of a bond to one of its atoms is too low, by up to about half where that atom is much the lighter. Reactants and products are each at their lowest found, and apart, from runs that aren't among those timed here. Atoms count as bonded within 1.22 times the sum of their covalent radii plus 0.1 Å, and hollows of different stacking aren't told apart.", "search": "The learned potential PET-MAD began 18 scans and 40 guesses with the bonds half made, and refined the lowest, which it also tried at 24 other places. Another learned potential climbed from 32 copies of the lowest tops. DFT tried 2 of the lowest paths, and a lower one may exist. Moves between sites and conformers are taken to be faster than the step. One calculator jumped between all these structures, which is the likely cause of any warning on its trajectory's energy.", "known_errors": ["Against 15 barriers of small molecules on Ru, Rh, Ir and NiAl, derived from measurements (three are those of functionals that match molecular beams, one of them RPBE), the mean absolute error was 0.41 eV (46% of the mean size) in rev-vdW-DF2, 0.50 (55%) in r²SCAN+rVV10, 0.35 (39%) in optB88-vdW and 0.16 (18%) in RPBE. On average rev-vdW-DF2 put the 7 from the gas 0.56 eV (77%) too low, the 5 splittings on the surface 0.29 eV (31%) too low and the 3 recombinations 0.28 eV (22%) too high. In rev-vdW-DF2, 29 differences between them of over 0.2 eV (0.87 on average) were 58% off, and 86% had the right sign. So rev-vdW-DF2 missed our pass mark (0.2 eV and 25%, with differences under 50% off and 85% right in sign). RPBE met it. Trends between faces are barely tested. No measured case had a halogen, a precursor or a large ligand, or was on Mo or a silicide.", "A random 162 steps were searched again on PET-MAD alone, about three times as hard and from another seed. In rev-vdW-DF2 its top was over 0.1 eV lower (about 14% of a typical barrier) in 24, and that much higher in 11. Only 10 of the lower ones were converged saddles that lead to the products, and those were at most 0.5 eV lower.", "As a test of the program alone, VASP made r²SCAN+rVV10 single points on the same structures for 1099 steps of smaller fragments without spin. Its barriers differed from our DFT code's by a mean 0.004 eV (0.6% of their mean size), and by at most 0.03."], "outcome": "The top is a saddle that was converged on DFT's forces, with a negative curvature along its mode. DFT relaxations from its two sides gave the structures before and after it. Those could stop at 0.05 eV/Å, so either may be a shelf and no true minimum.", "top_above_the_reactants_eV": {"rev-vdW-DF2": 1.44, "r²SCAN+rVV10": 1.49, "optB88-vdW": 1.54, "RPBE": 1.57, "range": "0.13 eV, 9% of their mean size (0.10 eV without RPBE)"}, "reaction_energy_eV": {"rev-vdW-DF2": 1.01, "r²SCAN+rVV10": 1.02, "optB88-vdW": 1.04, "RPBE": 1.09, "range": "0.08 eV, 8% of their mean size (0.03 eV without RPBE)", "signs": "agree"}, "rates": {"about": "By transition-state theory, at kT/h over the highest in free energy of the top and the two sides, with no tunnelling, diffusion or count of equivalent paths. Where two fragments meet, a constant is per site, and is to be multiplied by both coverages. The adsorbate's atoms vibrate harmonically on a rigid slab, with imaginary modes and those under 50 cm⁻¹ raised to that, which understates the entropy of what is loosely bound.", "°C": [200, 300, 400], "forward": {"rev-vdW-DF2_zero_point_change_to_the_top_eV": -0.14, "rev-vdW-DF2_prefactor_over_the_top_at_300_°C_per_s": "2.3e+12", "log10_rate_constant_per_s": {"rev-vdW-DF2": [-1.6, 0.9, 2.6], "r²SCAN+rVV10": [-2.1, 0.5, 2.3], "optB88-vdW": [-2.6, 0.0, 1.9], "RPBE": [-2.9, -0.2, 1.7], "range": [1.3, 1.1, 0.9], "range_without_RPBE": [1.0, 0.9, 0.7]}}, "backward": {"rev-vdW-DF2_zero_point_change_to_the_top_eV": -0.11, "rev-vdW-DF2_prefactor_over_the_top_at_300_°C_per_s": "2.8e+12", "log10_rate_constant_per_s": {"rev-vdW-DF2": [9.0, 9.6, 10.0], "r²SCAN+rVV10": [8.6, 9.2, 9.7], "optB88-vdW": [8.2, 8.9, 9.5], "RPBE": [8.5, 9.2, 9.7], "range": [0.8, 0.7, 0.5], "range_without_RPBE": [0.8, 0.7, 0.5]}}}, "in_rev-vdW-DF2": {"apart": {"CH3CCCCH3*": "C to 3 Mo (×3)", "O*": "O to 3 Mo", "CH3CCCCH2*": "C to 1 Mo; C to 3 Mo (×3)", "OH*": "O to 3 Mo"}, "along_the_path": {"before": {"eV_against_the_top_on_the_structures_mesh": -1.35, "parting_C1–H3_Å": 1.1, "forming_H3–O12_Å": 2.63, "bonded": "C to 3 Mo (×3); O to 3 Mo"}, "top": {"eV_against_the_top_on_the_structures_mesh": 0.0, "parting_C1–H3_Å": 1.57, "forming_H3–O12_Å": 1.2, "bonded": "C to 1 Mo; H to 1 Mo; C to 3 Mo (×3); O to 3 Mo"}, "after": {"eV_against_the_top_on_the_structures_mesh": -0.34, "parting_C1–H3_Å": 2.74, "forming_H3–O12_Å": 0.97, "bonded": "C to 1 Mo; C to 3 Mo (×3); O to 3 Mo"}}, "at_the_top": {"bonds_to_the_slab_Å": {"C1–Mo(s)": [2.34], "H3–Mo(s)": [2.01], "C5–Mo(s)": [2.17, 2.22, 2.27], "C6–Mo(s)": [2.13, 2.16, 2.31], "C7–Mo(s)": [2.21, 2.29, 2.33], "O12–Mo(s)": [2.08, 2.1, 2.29]}, "own_bonds_Å": {"C1–C5": 1.48, "C5–C6": 1.45, "C6–C7": 1.44, "C7–C8": 1.51, "H3–O12": 1.2}, "bader_charge_e": -2.48, "bader_charges_e": {"C1": -0.26, "C5": -0.54, "C6": -0.57, "C7": -0.52, "C8": 0.03, "O12": -1.13}, "work_function_eV": {"clean": 4.84, "with_it": 4.33}, "d_band_centre_of_the_bonded_atoms_when_clean_eV": -0.21, "largest_move_of_a_slab_atom_Å": 0.22, "wavenumbers_cm-1": "1301i 115 143 154 176 237 292 310 325 343 364 404 454 503 513 616 640 717 918 939 964 993 1034 1122 1139 1284 1337 1381 1410 1413 1546 2906 2930 2973 2973 3000", "structure_Å": "C1 0.00 0.00 2.44; H2 -0.87 0.31 3.04; H3 0.35 1.46 1.99; H4 0.90 -0.12 3.06; C5 -0.27 -1.13 1.53; C6 -0.21 -2.57 1.42; C7 0.82 -3.56 1.62; C8 1.39 -3.83 3.00; H9 0.63 -4.33 3.62; H10 2.28 -4.48 2.96; H11 1.68 -2.89 3.49; O12 0.55 2.49 1.41; Mo(s) 0.13 0.59 0.19; Mo(s) -1.72 -1.82 0.07; Mo(s) 1.26 -1.91 0.03; Mo(s) -0.68 -4.39 0.09; Mo(s) 2.06 -4.52 0.07; Mo(s) -0.80 3.28 0.04; Mo(s) 2.02 3.17 0.08"}}, "run_times": ["a search for a fragment's poses with the learned potential PET-MAD (75 atoms): 247 s on 16 vCPUs (AMD EPYC).", "a search for a step's saddles with the learned potential PET-MAD (76 atoms): 1,048 s on 16 vCPUs (AMD EPYC).", "rev-vdW-DF2 search for a saddle and its ends in our DFT code, with the learned potential PET-MAD choosing the steps (76 atoms): 1,660 s on 16 vCPUs (Intel Xeon).", "rev-vdW-DF2 relaxation of a slab in our DFT code (64 atoms): 29 s on 16 vCPUs (AMD EPYC).", "rev-vdW-DF2 single point on a slab in our DFT code, with a search for lower electronic states, 3 runs (64 to 76 atoms): 20 to 651 s each on 16 vCPUs (AMD EPYC).", "r²SCAN+rVV10 single point on a slab in our DFT code, with a search for lower electronic states, 2 runs (64 to 76 atoms): 166 to 196 s each on 16 vCPUs (AMD EPYC).", "optB88-vdW single point on a slab in our DFT code, with a search for lower electronic states, 2 runs (64 to 76 atoms): 41 to 88 s each on 16 vCPUs (AMD EPYC, Intel Xeon).", "RPBE single point on a slab in our DFT code, with a search for lower electronic states, 2 runs (64 to 76 atoms): 45 to 116 s each on 16 vCPUs (AMD EPYC).", "searches for saddles and their ends with a learned potential, and not DFT (76 atoms): 8 s on one shared H100.", "rev-vdW-DF2 force constants of an adsorbate by finite differences in our DFT code, 2 runs (76 atoms): 516 to 757 s each on 16 vCPUs (AMD EPYC, Intel Xeon)."]}